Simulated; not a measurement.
{"formula": "CdO", "space_group": "Fm-3m", "property": "sound speeds, the Debye temperature, and rough estimates of the thermal conductivity", "method": {"name": "Christoffel's equation for sound, starting from the crystal as relaxed in rev-vdW-DF2", "program": "VASP 6.6.1", "run_in": "rev-vdW-DF2", "by_quantity": ["Debye temperature, longitudinal speed of sound, transverse speed of sound: rev-vdW-DF2, from the elastic constants"], "in_general": "The elastic constants, from strained cells in the ground state's own method, give the speeds and the Debye temperature. Cahill's model gives the conductivity of a glass, and Slack's formula a rough one for the crystal, with no scattering calculated and the anharmonicity guessed from Poisson's ratio. In our test on 51 measured crystals, with r²SCAN's elastic constants, Slack's was typically off by a factor of 2.6, either way. The ground state's own program gives the stresses. Our own scripts fit the elastic constants to them, and apply the published formulas."}, "values": {"longitudinal_sound_speed_of_a_polycrystal_in_km/s": 4.99, "shear_sound_speed_of_a_polycrystal_in_km/s": 2.44, "Debye_mean_of_the_sound_speeds_in_km/s": 2.74, "highest_sound_speed_in_any_direction_in_km/s": 5.03, "lowest_sound_speed_in_any_direction_in_km/s": 2.41, "acoustic_impedance_of_a_polycrystal_in_MRayl": 40.3, "Debye_temperature_from_the_elastic_constants_in_K": 346, "least_lattice_thermal_conductivity_at_300_K_by_Cahill's_model_in_W/(m_K)": 0.88, "lattice_thermal_conductivity_at_300_K_by_Slack's_formula_in_W/(m_K)": null}, "structure": {"cell": {"a": 4.725}, "sites": [["Cd", "4a", 0, 0, 0], ["O", "4b", 0.5, 0.5, 0.5]], "relaxed_in": "rev-vdW-DF2", "starting_structure": "a measured one from the Crystallography Open Database"}, "notes_on_the_results": {"notes": ["Sound, from the elastic constants by VASP's rev-vdW-DF2: in a polycrystal 4.99 km/s lengthwise and 2.44 in shear, from a bulk modulus of 137 GPa, a shear modulus of 48.3 GPa and a density of 8.08 g/cm³. Its acoustic impedance is 40.3 MRayl.", "The three waves' speeds in km/s are 5.03, 2.41 and 2.41 along a. Over all directions they range from 2.41 to 5.03.", "Debye temperature: 346 K, from a mean speed of 2.74 km/s, which is over the single crystal's directions and weights the slowest waves most.", "Cahill's model gives 0.88 W/(m K) at 300 K for the conductivity that its lattice would have as a glass, which is roughly the least that it could have.", "In rev-vdW-DF2 it is a metal, whose electrons carry and scatter heat, so Slack's estimate is left out."]}, "run_times": {"this_calculation": ["The learned potential PET-OMat, finite-difference Hessian to precondition DFT's relaxation, 2 runs (2 atoms): 1 s each on 4 vCPUs (AMD EPYC).", "VASP, rev-vdW-DF2 relaxation in a fixed cell for the elastic constants, 2 runs (2 atoms, 24×24×24 k-mesh, 1 step): 63 to 85 s each on 16 vCPUs (AMD EPYC).", "Together these used 40 vCPU-minutes."]}}